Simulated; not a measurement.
{"formula": "Ti4Rh2N", "space_group": "Fd-3m", "property": "relaxed structure and formation energy", "method": {"name": "r²SCAN", "program": "dft", "known_error": "On alloys and other crystals with few anions or none in our tests, it missed measured formation enthalpies by 0.05 eV per atom and volumes by 1.5% on average. Its competing phases and elements may have used any of our builds. Put on one zero, their energies agreed within 0.13 meV per atom in nine of ten, but about one magnetic run in fifty ended in another state."}, "notes": ["A learned potential took the relaxation's first steps, and DFT finished it. No distortion of lower symmetry was looked for, except any that an order of spins or orbitals brings, so the crystal may be unstable against one.", "The hull is built from a list of measured and predicted phases of these elements, in the same method. Most of those were relaxed by a learned potential and then loosely by DFT, which in a few left the potential's cell as it was.", "In our tests the cohesive energies of 22 transition metals missed by 0.4 eV per atom on average, and a compound carries its elements' errors in proportion.", "The states at the Fermi level are averaged over about 0.1 eV.", "A label such as Ti1 counts that element's sites, in the structure's order.", "The formation energy is relative to ω-Ti (lower in r²SCAN than its usual form), fcc Rh and N₂ molecules.", "Our list of phases has no other structure of this formula, so none was compared."], "values": {"formation_energy_eV_per_atom": -1.085, "energy_above_hull_meV_per_atom": 10, "cohesive_energy_eV_per_atom": 6.0, "band_gap_eV": 0.0, "states_at_fermi_level_per_eV_per_atom": 1.03, "unenhanced_sommerfeld_coefficient_mJ_per_K2_per_mol_of_atoms": 2.44, "density_g_per_cm3": 7.09, "volume_Å3_per_atom": 13.76, "magnetic_order": "none", "dimensions_of_bonding": 3, "is_polar": false, "nearest_neighbours_Å": {"Ti–N": 2.14, "Ti–Rh": 2.54}, "neighbours": {"Ti1": "6 Rh at 2.54 Å and 6 Ti at 3.03 Å [icosahedron]", "Ti2": "2 N at 2.14 Å (145° apart), 4 Rh (2 at 2.64 and 2 at 3.03 Å) and 10 Ti (4 at 2.96, 2 at 3.03 and 4 at 3.10 Å)", "Rh": "9 Ti (3 at 2.54, 3 at 2.64 and 3 at 3.03 Å) and 3 Rh at 2.91 Å", "N": "6 Ti at 2.14 Å [NTi₆ octahedron]"}, "lowest_mixture_of_other_formulas": [{"formula": "Ti3RhN", "space_group": "Cmcm", "share_of_atoms": 0.714, "formation_energy_eV_per_atom": -1.207, "structure_is_from": "Alexandria"}, {"formula": "TiRh", "space_group": "Cmcm", "share_of_atoms": 0.286, "formation_energy_eV_per_atom": -0.814, "structure_is_by_analogy": true}], "energy_above_that_mixture_meV_per_atom": 10}, "structure": {"origin_choice": 2, "cell": {"a": 11.552}, "sites": [["Ti", "16c", 0, 0, 0], ["Ti", "48f", 0.4439, 0.125, 0.125], ["Rh", "32e", 0.214, 0.214, 0.214], ["N", "16d", 0.5, 0.5, 0.5]], "relaxed_in": "r²SCAN", "before_relaxation": {"source": "a guess, made by putting other elements into another crystal's structure, and relaxing or resizing it with learned potentials", "space_group": "Fd-3m", "origin_choice": 2, "cell": {"a": 11.563}, "sites": [["Ti", "16c", 0, 0, 0], ["Ti", "48f", 0.4441, 0.125, 0.125], ["Rh", "32e", 0.2149, 0.2149, 0.2149], ["N", "16d", 0.5, 0.5, 0.5]]}}, "notes_on_the_results": {"notes": ["The relaxed crystal is itself among the listed phases, one built by analogy with a form of Zr₄Rh₂N.", "No lower state came from starting with parallel or opposed spins."]}, "run_times": {"relaxation_and_ground_state": ["The learned potential PET-MAD, first guess at the structure, which DFT may not use (28 atoms): 6 s on 4 vCPUs (AMD EPYC).", "r²SCAN single point, 5 runs (28 atoms): from 22 s (108 k-points, light settings) to 50 s (6×6×6 k-mesh) on 4 vCPUs (Intel Xeon), summing to 2.8 min.", "r²SCAN single point, 16 runs (spin-polarised, light settings): from 10 s to 6.4 min (both of those: 28 atoms, 5×5×5 k-mesh) on 16 vCPUs (Intel Xeon), summing to 20 min.", "r²SCAN relaxation (28 atoms, 5×5×5 k-mesh, 5 steps): 17 s on 16 vCPUs (Intel Xeon).", "r²SCAN single point with band energies (28 atoms, 5×5×5 k-mesh, bands at 29 k-points): 15 s on 16 vCPUs (Intel Xeon).", "Together these used 5.6 vCPU-hours."]}}